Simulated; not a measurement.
{"formula": "C18H13ClN2O", "space_group": "P-1", "property": "Bader charges", "method": {"name": "r²SCAN+rVV10, with Bader's analysis of the density", "program": "our DFT code", "known_error": "In our tests on over 100 crystals, our DFT code's and VASP's mean charges of an element differed by 0.01 e in the median, and by about 0.3 e at most, in perchlorates, where our DFT code's match a calculation with all the electrons."}, "notes": ["Sites are numbered by element in the order of the structure's list, and are given only where an element's atoms differ by 0.05 e or more.", "A Bader charge is not an oxidation state: in a salt it's usually smaller, and in an alloy it also counts how the atoms share the space.", "Our own script averages the atoms' charges, and gives any maximum of the density on a bond between two like atoms of a non-metal or metalloid to those atoms.", "The remaining notes are on the crystal's structure and ground state.", "In a crystal of molecules, the gap in r²SCAN+rVV10 was typically 35 to 45% narrower than by G₀W₀ in our tests."], "values": {"mean_charges_e": {"C": 0.14, "H": 0.12, "O": -1.16, "N": -1.32, "Cl": -0.26}, "charges_of_unlike_sites_e": {"C1": -0.02, "C2": 0.05, "C3": 0.03, "C4": 0.04, "C5": 1.17, "C6": 0.37, "C7": 0.16, "C8": -0.01, "C9": 0.01, "C10": -0.03, "C11": 0.89, "C12": -0.02, "C13": 0.01, "C14": -0.04, "C15": -0.04, "C16": -0.04, "C17": -0.04, "C18": -0.03, "H1": 0.05, "H2": 0.47, "H3": 0.06, "H4": 0.06, "H5": 0.04, "H6": 0.07, "H7": 0.08, "H8": 0.06, "H9": 0.5, "H10": 0.05, "H11": 0.05, "H12": 0.05, "H13": 0.05, "N1": -1.29, "N2": -1.35}, "mean_basin_volumes_Å3": {"C": 10.3, "H": 5.9, "O": 13.2, "N": 19.1, "Cl": 30.2}}, "structure": {"cell": {"a": 6.179, "b": 6.978, "c": 16.127, "alpha": 94.74, "beta": 95.41, "gamma": 92.81}, "sites": [["C", "2i", 0.0008, 0.1396, 0.2128], ["C", "2i", 0.0264, 0.9423, 0.3399], ["C", "2i", 0.0432, 0.2421, 0.0762], ["C", "2i", 0.0981, 0.119, 0.3011], ["C", "2i", 0.1256, 0.2513, 0.5718], ["C", "2i", 0.1111, 0.766, 0.3336], ["C", "2i", 0.1307, 0.0674, 0.5991], ["C", "2i", 0.1303, 0.2224, 0.1573], ["C", "2i", 0.1712, 0.8165, 0.9515], ["C", "2i", 0.2143, 0.9201, 0.8144], ["C", "2i", 0.2556, 0.9205, 0.5701], ["C", "2i", 0.2992, 0.8973, 0.8957], ["C", "2i", 0.2806, 0.685, 0.2884], ["C", "2i", 0.3168, 0.7419, 0.2092], ["C", "2i", 0.3709, 0.4523, 0.7942], ["C", "2i", 0.4118, 0.5158, 0.7173], ["C", "2i", 0.4156, 0.5513, 0.3236], ["C", "2i", 0.4897, 0.6735, 0.1689], ["H", "2i", 0.062, 0.2454, 0.3415], ["H", "2i", 0.2287, 0.4829, 0.5171], ["H", "2i", 0.2348, 0.7984, 1.0151], ["H", "2i", 0.2066, 0.8371, 0.1792], ["H", "2i", 0.2756, 0.1244, 0.3018], ["H", "2i", 0.2342, 0.5029, 0.8256], ["H", "2i", 0.2981, 0.2703, 0.177], ["H", "2i", 0.3155, 0.9863, 0.772], ["H", "2i", 0.3612, 0.2781, 0.4937], ["H", "2i", 0.3079, 0.6174, 0.6885], ["H", "2i", 0.4676, 0.9423, 0.9162], ["H", "2i", 0.3869, 0.503, 0.3839], ["H", "2i", 0.4832, 0.2812, 0.892], ["O", "2i", 0.0181, 0.6482, 0.3884], ["N", "2i", 0.2253, 0.3369, 0.5134], ["N", "2i", 0.3566, 0.7944, 0.5462], ["Cl", "2i", 0.2084, 0.3411, 0.0074]], "relaxed_in": "r²SCAN+rVV10", "starting_structure": "a measured one from the Crystallography Open Database"}, "ground_state": {"method": "r²SCAN+rVV10", "program": "our DFT code", "energy_above_hull_meV_per_atom": 257, "magnetic_order": "none"}, "notes_on_the_results": {"notes": ["The remaining notes are on the crystal's structure and ground state.", "Its volume ends 7% smaller than in the measured structure from which it began. The calculation leaves out thermal and zero-point expansion."]}, "run_times": {"this_property": ["Our DFT code, r²SCAN+rVV10 single point with Bader charges (70 atoms, 60 k-points): 70 s on 16 vCPUs (Intel Xeon)."]}}